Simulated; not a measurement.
{"formula": "Ba4GeSeBr2", "space_group": "P2/m", "property": "electric field gradients and quadrupole couplings", "method": {"name": "r²SCAN+rVV10", "program": "dft", "known_error": "In our tests on 74 crystals, 83 quadrupole couplings of various elements lay typically 10% from the measured ones, and within 25% four times in five, though small ones can be far off."}, "notes": ["The gradients are for atoms at rest. Vzz is the tensor's principal value of largest size. A coupling is the size of eQVzz/h, for the isotope's tabulated quadrupole moment Q (Stone, IAEA, INDC(NDS)-0833, 2021). A site's number counts its element's sites in the structure's order."], "caution": "Some of these results are doubtful; see the notes after them.", "structure": {"cell": {"a": 8.243, "b": 4.789, "c": 8.23, "beta": 109.69}, "sites": [["Ba", "2m", 0.2501, 0, 0.7774], ["Ba", "2n", 0.236, 0.5, 0.2261], ["Ge", "1a", 0, 0, 0], ["Se", "1e", 0.5, 0.5, 0], ["Br", "1f", 0, 0.5, 0.5], ["Br", "1g", 0.5, 0, 0.5]], "relaxed_in": "r²SCAN+rVV10", "starting_structure": "a calculated one from the Alexandria database"}, "values": {"sites": {"Ba1": {"Vzz_1e21_V_per_m2": -5.44, "asymmetry": 0.46, "isotope": "137Ba", "quadrupole_coupling_size_MHz": 31.0, "highest_NQR_line_MHz": 16.1}, "Ba2": {"Vzz_1e21_V_per_m2": -5.73, "asymmetry": 0.89, "isotope": "137Ba", "quadrupole_coupling_size_MHz": 32.7, "highest_NQR_line_MHz": 18.4}, "Ge": {"Vzz_1e21_V_per_m2": 2.58, "asymmetry": 0.04, "isotope": "73Ge", "quadrupole_coupling_size_MHz": 12.2, "highest_NQR_line_MHz": 2.04}, "Se": {"Vzz_1e21_V_per_m2": -3.16, "asymmetry": 0.81}, "Br1": {"Vzz_1e21_V_per_m2": -3.66, "asymmetry": 0.18, "Vzz_axis": "at 24° to its shortest bond (to Ba)", "isotope": "79Br", "quadrupole_coupling_size_MHz": 27.3, "highest_NQR_line_MHz": 13.7}, "Br2": {"Vzz_1e21_V_per_m2": -3.94, "asymmetry": 0.16, "Vzz_axis": "at 44° to its shortest bond (to Ba)", "isotope": "79Br", "quadrupole_coupling_size_MHz": 29.4, "highest_NQR_line_MHz": 14.8}}}, "ground_state": {"method": "r²SCAN+rVV10", "program": "dft", "energy_above_hull_meV_per_atom": 11, "magnetic_order": "none"}, "notes_on_the_results": {"notes": ["By Löwdin's projections, Br1's p orbital along the axis of Vzz holds 1.80 electrons, and the two across it 1.80 each on average; Br2's p orbital along the axis of Vzz holds 1.81 electrons, and the two across it 1.81 each on average. These counts move charge from anions to cations, so they compare only between sites with like neighbours, and to about 0.03 electron. In our tests an imbalance of under 0.2 electron followed the gradient poorly.", "At Ba1, Ba2, Ge and Se, a coarser mesh of k-points may change the gradient by up to a quarter, or by 0.04 × 10²¹ V/m² where it is small.", "Where the asymmetry is near 1, Vzz's sign and axis say little.", "The remaining notes are on the crystal's structure and ground state.", "The ground state's bands, in r²SCAN+rVV10, touch or overlap only slightly, and that functional can close a real gap."]}, "run_times": {"this_property": ["r²SCAN+rVV10 single point with electric field gradients, 2 runs (8 atoms): 22 s (600 k-points) and 49 s (1,296 k-points) on 16 vCPUs (Intel Xeon).", "r²SCAN+rVV10 single point (8 atoms, 288 k-points): 25 s on 16 vCPUs (Intel Xeon).", "Together these used 26 vCPU-minutes."]}}